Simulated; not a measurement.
{"formula": "CaNiSiO4·H2O", "space_group": "Cc", "property": "refractive index and optical absorption", "method": {"name": "r²SCAN+U by independent particles, moved to HSE06's gap, without excitons, local fields, phonons or spin–orbit coupling", "program": "dft", "known_error": "We have no test on magnets, and in our tests on 54 other crystals with direct gaps over 1.2 eV, it missed the refractive index measured below the gap by 3% on average."}, "notes": ["In a magnet one shift for all transitions is crude, and those within an ion's own shell, which colour many such crystals, are missing.", "The onsets share the error of HSE06's gap. In our tests on 44 magnetic insulators of 3d metals, HSE06 missed the measured gap, mostly an edge of absorption, by 0.7 eV on average, and was usually too wide.", "Coordinates of k are in the reciprocal axes of the conventional cell.", "The remaining notes are on the crystal's structure and ground state.", "In our tests on oxides of divalent Mn or Ni, the gap in r²SCAN with a U was mostly too narrow, by up to 1.8 eV.", "r²SCAN+U can choose the wrong magnetic order, or give one to a crystal that really has none."], "caution": "The crystal's structure or ground state is in some doubt; see the notes after the results.", "structure": {"cell": {"a": 5.07, "b": 15.717, "c": 5.412, "beta": 100.28}, "sites": [["Ca", "4a", 0, 0.0754, 0], ["Ni", "4a", 0.1408, 0.2485, 0.3735], ["H", "4a", 0.2978, 0.0812, 0.5722], ["H", "4a", 0.4713, 0.0125, 0.7505], ["Si", "4a", 0.1666, 0.3626, 0.8819], ["O", "4a", 0.2544, 0.4581, 0.8185], ["O", "4a", 0.288, 0.3345, 0.1689], ["O", "4a", 0.2905, 0.0408, 0.7111], ["O", "4a", 0.3049, 0.3003, 0.6907], ["O", "4a", 0.3402, 0.145, 0.3202]], "relaxed_in": "r²SCAN+U (U = 2.4 eV on Ni)", "starting_structure": "a calculated one from the Open Quantum Materials Database"}, "values": {"refractive_index_at_long_wavelengths": 1.69, "electronic_permittivity": 2.85, "refractive_index_at_589_nm": 1.71, "refractive_index_at_589_nm_by_polarisation": {"at 49° from c": 1.7, "along b": 1.71, "at 39° from a": 1.72}, "birefringence_at_long_wavelengths": 0.009, "birefringence_at_589_nm": 0.012, "abbe_number": 46, "onset_of_direct_absorption_at_1_per_μm_eV": 4.74, "onset_above_band_gap_eV": 0.13, "onset_of_direct_absorption_at_10_per_μm_eV": 5.22, "direct_absorption_at_589_nm_per_μm": 0, "efficiency_of_an_ideal_solar_cell_0.5_μm_thick_by_direct_absorption_percent": 0.0}, "ground_state": {"method": "r²SCAN+U", "program": "dft", "energy_above_hull_meV_per_atom": 44, "magnetic_order": "ferromagnetic", "kind_of_order_is_decided_in_this_method": false}, "notes_on_the_results": {"notes": ["Every transition is moved up by 1.06 eV, which makes the least direct gap 4.63 eV, as in HSE06. That is also its band gap, to within 0.02 eV.", "The transition across r²SCAN+U's least direct gap, at a point near k = (0.05, 0, 0.16), is forbidden or nearly so: its Kane energy 2|p|²/m is under 0.01 eV. The first transition at that point whose mean Kane energy is 1 eV or more lies 1.49 eV higher.", "Some polarisation reaches 1 per μm at 4.73 eV, and at 4.81 eV all of them do, a spread of 0.08 eV. The first polarisation lies at 48° from a and the last along b, 90° apart.", "Up to 12 eV, the mean ε₂, smoothed by 0.1 eV, has peaks of 0.86 at 6.0 eV, 0.95 at 7.3 eV and 2.9 at 10.6 eV.", "The remaining notes are on the crystal's structure and ground state.", "The magnetic order is undecided, since the lowest states are too close to rank with confidence."]}, "run_times": {"this_property": ["HSE06 single point with band energies (20 atoms, 36 k-points, bands at 5 k-points, spin-polarised): 75 s on 16 vCPUs (Intel Xeon).", "r²SCAN+U single point with independent-particle optics (20 atoms, 240 k-points, 60-point k-mesh for the optics, 137 bands, k·p interpolation between the k-points, spin-polarised): 1.9 min on 16 vCPUs (Intel Xeon).", "r²SCAN+U single point with independent-particle optics (20 atoms, 240 k-points, 1 k-point for the optics, 52 empty bands, spin-polarised): 3.2 min on 16 vCPUs (Intel Xeon).", "Together these used 1.7 vCPU-hours."]}}